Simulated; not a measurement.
{"formula": "InPO4·H2O", "space_group": "P-1", "property": "band gap", "method": {"name": "HSE06, without phonons or spin–orbit coupling, but for the values that name the coupling", "program": "dft", "known_error": "In our tests on crystals other than halides to which it gave 4 to 6 eV, HSE06 missed 14 measured band gaps by 0.4 eV on average, nearly always too narrow, and 28 edges of absorption by as much, either way."}, "notes": ["Coordinates of k are in the reciprocal axes of the conventional cell."], "values": {"band_gap_eV": 5.53, "gap_type": "indirect", "valence_top_at": "zone-boundary point k = (0.5, 0, −0.5)", "conduction_bottom_at": "Γ", "least_direct_gap_eV": 5.68, "least_direct_gap_at": "Γ", "band_gap_with_spin_orbit_eV": 5.53}, "structure": {"cell": {"a": 5.452, "b": 5.532, "c": 6.565, "alpha": 97.46, "beta": 94.56, "gamma": 107.35}, "sites": [["In", "2i", 0.1402, 0.232, 0.2203], ["H", "2i", 0.4161, 0.8733, 0.7873], ["H", "2i", 0.407, 0.8533, 0.2529], ["P", "2i", 0.2317, 0.3762, 0.7446], ["O", "2i", 0.0842, 0.2709, 0.5307], ["O", "2i", 0.1391, 0.1605, 0.8816], ["O", "2i", 0.1715, 0.618, 0.8412], ["O", "2i", 0.4232, 0.0366, 0.2646], ["O", "2i", 0.4732, 0.5646, 0.2507]], "relaxed_in": "r²SCAN", "starting_structure": "a calculated one from the Alexandria database"}, "ground_state": {"method": "r²SCAN", "program": "dft", "energy_above_hull_meV_per_atom": 0, "band_gap_eV": 4.35, "magnetic_order": "none"}, "notes_on_the_results": {"notes": ["Spin–orbit coupling doesn't change the gap in r²SCAN on this structure, and so is taken not to change HSE06's."]}, "run_times": {"this_property": ["HSE06 single point with band energies (18 atoms, 36 k-points, bands at 6 k-points): 19 s on 16 vCPUs (Intel Xeon).", "r²SCAN+SOC single point with band energies (18 atoms, 60 k-points, with a search for the band edges over many further k-points): 17 s on 16 vCPUs (Intel Xeon).", "Together these used 9.6 vCPU-minutes.", "Of these, the runs added for a study of the band edges with spin–orbit coupling (methods run: r²SCAN+SOC) used 4.5 vCPU-minutes.", "A calculation may also rest on runs that weren't added for it."]}}